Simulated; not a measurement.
{"formula": "TlBiO2", "space_group": "C2/c", "property": "spin–orbit splittings at the band edges", "method": {"name": "r²SCAN with spin–orbit coupling", "program": "dft", "known_error": "In our tests on 11 semiconductors with no atom heavier than tellurium, r²SCAN's split-off energies were typically 5% under the measured ones (in Carrier and Wei, arXiv:cond-mat/0403409), while its gaps are usually too narrow, and its spin splittings have had only one test against measurement (Sakano et al., arXiv:1205.3005)."}, "notes": ["The bands, and so the gap, were made self-consistent with spin–orbit coupling, with no atom moved.", "The crystal has an inversion, which with time reversal keeps every level twofold, so no band's spins are split.", "Coordinates of k are in the reciprocal axes of the conventional cell.", "The remaining notes are on the crystal's structure and ground state.", "The gap in r²SCAN+rVV10 is typically 20 to 30% too narrow, by our tests."], "caution": "The crystal's structure or ground state is in some doubt; see the notes after the results.", "structure": {"cell": {"a": 7.551, "b": 10.103, "c": 5.611, "beta": 130.24}, "sites": [["Tl", "4e", 0, 0.1412, 0.25], ["Bi", "4e", 0, 0.599, 0.25], ["O", "8f", 0.2283, 0.4847, 0.2302]], "relaxed_in": "r²SCAN+rVV10", "starting_structure": "a calculated one, made by putting other elements into a structure from the Materials Project or the Crystallography Open Database and relaxing it with the learned potential PET-OMat"}, "values": {"r²SCAN_gap_without_the_coupling_eV": 1.4, "r²SCAN_gap_with_the_coupling_eV": 1.33, "valence_top_at": "near k = (0.35, 0, −0.2)", "conduction_bottom_at": "zone-boundary point k = (0, 1, 0)", "valence_spin_splitting_meV": 0, "valence_spin_splitting_coefficient_α_eV_Å": 0, "conduction_spin_splitting_meV": 0, "conduction_spin_splitting_coefficient_α_eV_Å": 0}, "ground_state": {"method": "r²SCAN+rVV10", "program": "dft", "energy_above_hull_meV_per_atom": 31, "magnetic_order": "none"}, "notes_on_the_results": {"notes": ["Without the coupling, neither edge is a threefold level that lies clear of the other bands, so no split-off energy is given.", "The remaining notes are on the crystal's structure and ground state.", "The crystal lies 31 meV per atom above another structure of this formula, one from our own calculations in space group I-4."]}, "run_times": {"this_property": ["r²SCAN single point, 2 runs (8 atoms): 8 s (60 k-points) and 18 s (224 k-points) on 4 vCPUs (Intel Xeon).", "r²SCAN single point with band energies, 5 runs (8 atoms, 60 k-points): from 4 s (bands at 8 k-points) to 10 s (bands at 120 k-points) on 4 vCPUs, summing to 35 s.", "r²SCAN+SOC single point with band energies (8 atoms, 60 k-points, with a search for the band edges over many further k-points): 8 s on 16 vCPUs (AMD EPYC).", "Together these used 6.2 vCPU-minutes."]}}